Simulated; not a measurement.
{"formula": "PtS2", "space_group": "P-3m1", "property": "point defect", "of": {"defect": "S vacancy"}, "method": {"name": "DD-RSH-CAM supercell at one k-point, with the atoms held where r²SCAN+rVV10 left them after a search in PBEsol, and corrected for its size", "program": "VASP 6.6.1, with our DFT code for the band gap and the permittivities, our DFT code for the step to the valence-band top, and pydefect 0.10.1 for the correction", "known_error": "Seven anion vacancies' levels were 0.2 eV from measured ones on average. Any check of this hybrid's levels against measurement, here or in the notes, used r²SCAN's step from the supercell's highest filled level to the valence-band top. None was repeated with the hybrid's own step, which is used here. That step is calculated in our DFT code, and is taken to be the same in VASP."}, "notes": ["Charges from +2 to −2 were calculated, in a supercell of 54 atoms whose images lie 10.7 Å apart. There, at one mean-value k-point, away from Γ, VASP relaxed twelve defect structures with PBEsol, and then, with r²SCAN+rVV10, the best at each charge that the defect held. A relaxation stops, often at its first step in the second functional, once it is predicted to gain under 4 meV more in the first or 8 meV in the second, and that gain is counted. One that runs out of steps may have up to 50 meV left. The size correction (after Kumagai and Oba) uses a static permittivity of 9.9 to 19.4 by axis."], "caution": "The crystal's structure or ground state is in some doubt; see the notes after the results.", "values": {"host_band_gap_eV": 1.07, "stable_charges": [0, -1], "transition_levels": [{"charges": "0/-1", "above_valence_band_eV": 0.59, "below_conduction_band_eV": 0.48}]}, "structure": {"cell": {"a": 3.552, "c": 5.127}, "sites": [["Pt", "1a", 0, 0, 0], ["S", "2d", "1/3", "2/3", 0.2391]], "relaxed_in": "r²SCAN+rVV10", "starting_structure": "a measured one from the Crystallography Open Database"}, "ground_state": {"method": "r²SCAN+rVV10", "program": "our DFT code", "energy_above_hull_meV_per_atom": 0, "magnetic_order": "none"}, "notes_on_the_results": {"notes": ["VASP then ran DD-RSH-CAM on two of the defect's structures and on the perfect cell, with the atoms held. Those are the states that were stable in r²SCAN or might become so, and the hybrid hasn't tested any other charge. The valence-band top is the perfect cell's highest level, moved by DD-RSH-CAM's own step from its k-point to the true top, and the gap of 1.1 eV is DD-RSH-CAM's by our DFT code. These values leave out spin–orbit coupling, which widens the ground state's gap by 0.05 eV. The step from the perfect cell's highest filled level to the valence-band top is 0.23 eV, by two DD-RSH-CAM runs in our DFT code on r²SCAN+rVV10's structures: the perfect supercell at its one k-point, and the crystal's own cell on a k-mesh. Having only one k-point shifts that level, usually downwards through the exact exchange, and counting the step from it cancels that error. DD-RSH-CAM's share of exact exchange falls from 100% at short range to 7% at long range, which is the inverse of the crystal's electronic permittivity, and is half way between at 0.4 Å. Where a band edge is made of d levels whose shell isn't full, DD-RSH-CAM's gap can be far too wide: by 1 to 3 eV in the monoxides from MnO to NiO (Liu et al., 2020, J. Phys.: Condens. Matter 32, 015502). In our tests it is 0.7 eV too wide in TiO₂, whose shell is empty, and in LiCoO₂, whose cobalt has no moment, it is 6.5 eV where HSE06 gives 4.2.", "As the Fermi level rises through the gap, the defect's charge goes from 0 to −1. (0/−1) lies 0.59 eV above the valence-band top and 0.48 eV below the conduction-band bottom. No positive state was found to be stable in the gap.", "Counting from the valence-band top, the study from r²SCAN+rVV10's energies, in HSE06's gap of 1.2 eV, has (0/−1) at 0.82 eV. That puts (0/−1) 0.40 eV below HSE06's conduction-band bottom.", "At a charge of 0, its 3 nearest Pt (at first 2.39 Å away) move by under 0.05 Å on average. At a charge of −1, with one unpaired electron and 89% of the atoms' spin on three Pt and three S, its 3 nearest Pt (at first 2.39 Å away) move by under 0.05 Å on average.", "The remaining notes are on the crystal's structure and ground state.", "At its size, the gap in r²SCAN+rVV10 is typically 20 to 40% too narrow, by our tests, and can be under half the real one."]}, "run_times": {"this_property": ["Our DFT code, r²SCAN DFPT permittivity and Born charges with their ground state (3 atoms, 450 k-points, 576-point k-mesh for the field's response in a reduced basis): 3.8 min on 4 vCPUs (Intel Xeon).", "Our DFT code, RPA@r²SCAN dielectric matrix at one q-point with its ground state (3 atoms, 9 k-points, 503 empty bands, 150 eV screening cutoff): 5 s on 4 vCPUs (Intel Xeon).", "Our DFT code, DD-RSH-CAM single point, 2 runs (3 atoms, 288 k-points): 8 to 10 s each on 16 vCPUs.", "Our DFT code, DD-RSH-CAM's screened stand-in single point with band energies (3 atoms, 288 k-points, bands at 3 k-points): 17 s on 16 vCPUs (Intel Xeon).", "Our DFT code, r²SCAN single point, 2 runs (3 atoms): 2 s (240 k-points) and 7 s (864 k-points) on 4 vCPUs (Intel Xeon).", "Our DFT code, r²SCAN single point with band energies, 4 runs (3 atoms): from 2 s (384 k-points, bands at 4 k-points) to 11 s (450 k-points, bands at 232 k-points) on 4 vCPUs, summing to 23 s.", "Our DFT code, HSE06 single point with band energies (3 atoms, 288 k-points, bands at 3 k-points): 16 s on 16 vCPUs (AMD EPYC).", "Our DFT code, HSE06 single point (3 atoms, 288 k-points): 7 s on 16 vCPUs (AMD EPYC).", "Our DFT code, r²SCAN DFPT Γ-point phonons, permittivity and Born charges with their ground state (3 atoms, 450 k-points, 576-point k-mesh for the field's response in a reduced basis): 79 s on 4 vCPUs (AMD EPYC).", "pydefect, finite-size charge corrections, 12 runs: 2 s each on 4 vCPUs (Intel Xeon), summing to 24 s.", "Our DFT code, DD-RSH-CAM single point of the perfect supercell for the step to the valence-band top (54 atoms, 1 k-point): 31 s on 16 vCPUs (Intel Xeon).", "Our DFT code, DD-RSH-CAM single point with band edges for the step to the valence-band top (3 atoms, 320 k-points): 12 s on 16 vCPUs (Intel Xeon).", "Its runs, timed or not, include those on the perfect crystal, and the semilocal search for the defect's structures."]}}